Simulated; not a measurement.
{"formula": "BaPd4F12", "space_group": "Im-3m", "property": "optical response and colour of a metal", "method": {"name": "r²SCAN", "program": "dft", "known_error": "In our tests on 21 metals, its reflectance near 633 nm missed the measured one by 4 percentage points in the median, but by 19 to 28 in copper, TiN and AuAl₂, and in an earlier test by 38 in VN."}, "notes": ["The spectrum is that of independent particles, without local fields or spin–orbit coupling. The free electrons' damping isn't calculated, but taken as 0.1 eV. The transitions between bands are smeared by 0.1 eV, and their lifetimes, which would smooth peaks and dips, are left out.", "A reflectance is a flat surface's at normal incidence, and the colour is that of its mirror reflection in daylight. They and ε are means over polarisations. The film is free-standing and has that mean ε, and the sunlight is AM1.5G. The sphere is far smaller than the wavelength, and a value for a range is a mean over photon energy. The dip is the lowest clear local minimum from 390 to 750 nm, and its place is only rough.", "These are the figures of the magnetic order that is given, and can change much with that order. The plasma energy and colour can be far off if the moments are false. Its magnetic order, with its orbitals, has less symmetry than the structure, and so adds to any difference between polarisations. Domains, or warmth, would average that part out.", "The lowest plasmon is taken as the first energy at which ε₁ rises through zero with an ε₂ under 2, or under 5 if that zero is sharp. The strongest peak of energy loss can lie far higher.", "The remaining notes are on the crystal's structure and ground state.", "Without a U, r²SCAN can turn an insulating oxide or halide with moments into a metal.", "r²SCAN can give a metal moments that are too large, or that the real one lacks, and can choose the wrong order."], "caution": "The crystal's structure or ground state is in some doubt; see the notes after the results.", "structure": {"cell": {"a": 8.28}, "sites": [["Ba", "2a", 0, 0, 0], ["Pd", "8c", 0.25, 0.25, 0.25], ["F", "24h", 0, 0.2372, 0.2372]], "relaxed_in": "r²SCAN", "starting_structure": "a calculated one from the Open Quantum Materials Database"}, "values": {"unscreened_plasma_energy_of_free_electrons_eV": 2.25, "polarisation_of_plasmon_and_onset": "in the direction in which the crystal conducts best", "lowest_plasmon_eV": 2.82, "interband_onset_eV": null, "width_of_clear_window_above_plasmon_eV": 2.66, "reflectance_percent": {"450 nm": 42, "550 nm": 46, "633 nm": 36, "650 nm": 35}, "permittivity_at_633_nm": {"ε1": 0.31, "ε2": 7.5}, "dip_in_reflectance": {"wavelength_nm": 740, "reflectance_percent": 30}, "interband_ε2": {"0.5 eV": 6.2, "0.75 eV": 8.2, "1 eV": 7.5, "1.25 eV": 5.4, "1.5 eV": 5.2, "2 eV": 7.3, "3 eV": 1.0, "5 eV": 0.8}, "colour_CIELAB": {"L*": 72, "a*": -8, "b*": 2, "C*": 8}, "sunlight_absorbed_by_an_opaque_piece_percent": 59, "daylight_through_a_10_nm_film_percent": 58, "width_of_hyperbolic_range_eV": null, "absorption_of_a_small_sphere_in_water_um2_per_um3": {"400 to 700 nm": 46, "700 to 1350 nm": 19}, "mean_interband_ε2_from_800_to_2500_nm": 6.7}, "ground_state": {"method": "r²SCAN", "program": "dft", "energy_above_hull_meV_per_atom": 75, "magnetic_order": "antiferromagnetic"}, "notes_on_the_results": {"notes": ["The free electrons' plasma energy is 2.25 eV (3.4 along a, 1.4 at 45° from c and 1.4 at 45° from b). The plasmon is given for light polarised in the direction in which the crystal conducts best. With the transitions between bands, the lowest plasmon lies at 2.82 eV, where that polarisation's ε₁ rises through zero and ε₂, with the free electrons' part, is 0.67.", "Up to 8 eV, the mean ε₂ of the transitions between bands has local peaks of 8.5 at 0.8 eV, 7.4 at 2.0 eV and 1.6 at 5.8 eV. For light polarised in the direction in which the crystal conducts best, the ε₂ of the transitions between bands is already over 1 at 0.3 eV, the lowest energy that is looked at, so no onset is given. But it falls under 1 higher up. Counting only energies below 5 eV, it stays there longest from 2.62 eV, and that stretch ends at 5.48 eV. It stays under 1 from the plasmon up to 5.48 eV, which is a clear window of 2.66 eV.", "At 633 nm, by axis, ε is −0.50 + 3.8i along a, 0.71 + 9.3i at 45° from b and 0.72 + 9.3i at 45° from c. Depending on the polarisation, the reflectance runs from 30 to 40%, a contrast of 9 points by the unrounded values.", "Between 0.5 and 5 eV, a small sphere of it in water absorbs with its most prominent peak at 2.77 eV, where its cross-section for each volume is 72 μm² per μm³ and ε is −2.2 + 2.2i for the polarisation that absorbs most. The sphere's plasmon needs ε₁ near −3.5 and a small ε₂.", "From 0.35 eV to 2.02 eV, ε₁ is negative for one polarisation and positive for another, and that is the widest of several such stretches. But to count as hyperbolic it has to be larger in size than ε₂ in both, and no such range is 0.05 eV wide. Within that stretch it comes nearest at 0.57 eV, where ε is −32 + 9.5i along a and 7.6 + 9.5i at 45° from c.", "The order of its spins splits polarisations that the structure makes alike, so its contrast between polarisations and any hyperbolic range may owe something to that order, and aren't given as values.", "The remaining notes are on the crystal's structure and ground state.", "In its magnetic order, a distortion strains the crystal by up to 1.8% and shifts atoms by up to 0.02 Å, which is averaged out in the structure that is given."]}, "run_times": {"this_property": ["r²SCAN single point with independent-particle optics (17 atoms, 768 k-points, 384-point k-mesh for the optics, 194 bands, k·p interpolation between the k-points, spin-polarised): 2.3 min on 16 vCPUs (AMD EPYC)."]}}